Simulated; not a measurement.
{"formula": "NaCaTaO4", "space_group": "Cmcm", "property": "refractive index and optical absorption", "method": {"name": "r²SCAN by independent particles, moved to HSE06's gap, without excitons, local fields, phonons or spin–orbit coupling", "program": "dft", "known_error": "In our tests on 54 crystals with direct gaps over 1.2 eV, it missed the refractive index measured below the gap by 3% on average, while Abbe numbers were about a quarter too high, and absorption near the edge was often only half the measured."}, "notes": ["The onsets share the error of HSE06's gap. In our tests on 35 oxides of early transition metals to which it gave over 4 eV, HSE06's gap was always wider than the measured one, mostly an edge of absorption, by 1.0 eV on average.", "The remaining notes are on the crystal's structure and ground state.", "In a wide-gap oxide of Ti, V, Nb, Ta, Mo or W, the gap in r²SCAN is typically 0 to 15% below the measured edge of absorption, by our tests."], "values": {"refractive_index_at_long_wavelengths": 1.76, "electronic_permittivity": 3.1, "refractive_index_at_589_nm": 1.78, "refractive_index_at_589_nm_by_polarisation": {"along a": 1.76, "along b": 1.81, "along c": 1.79}, "birefringence_at_long_wavelengths": 0.047, "birefringence_at_589_nm": 0.049, "abbe_number": 45, "onset_of_direct_absorption_at_1_per_μm_eV": 6.18, "onset_above_band_gap_eV": 0.58, "onset_of_direct_absorption_at_10_per_μm_eV": 7.2, "direct_absorption_at_589_nm_per_μm": 0, "efficiency_of_an_ideal_solar_cell_0.5_μm_thick_by_direct_absorption_percent": 0.0}, "structure": {"cell": {"a": 6.158, "b": 9.583, "c": 7.151}, "sites": [["Na", "4c", 0, 0.3215, 0.25], ["Ca", "4a", 0, 0, 0], ["Ta", "4c", 0, 0.6482, 0.25], ["O", "8f", 0, 0.2393, 0.5431], ["O", "8g", 0.2435, 0.5305, 0.25]], "relaxed_in": "r²SCAN", "starting_structure": "a calculated one from the Open Quantum Materials Database"}, "ground_state": {"method": "r²SCAN", "program": "dft", "energy_above_hull_meV_per_atom": 75, "magnetic_order": "none"}, "notes_on_the_results": {"notes": ["Every transition is moved up by 0.96 eV, which makes the least direct gap 5.68 eV, as in HSE06. The band gap in HSE06 is 5.60 eV, and without phonons nothing is absorbed between the two.", "The transition across r²SCAN's least direct gap, at Γ, is weak: its Kane energy 2|p|²/m is 0.46 eV, as a mean over polarisations (1.4 along a, 0.00 along b and 0.00 along c). The first transition at that point whose mean Kane energy is 1 eV or more lies 1.31 eV higher.", "Direct absorption that is under 1 per μm, but can still matter in a thick piece, begins at the least direct gap of 5.68 eV.", "Some polarisation reaches 1 per μm at 5.74 eV, and at 6.78 eV all of them do, a spread of 1.04 eV. By axis, it is first reached at 5.74 eV along a, 6.78 eV along b and 6.47 eV along c.", "Up to 13 eV, the mean ε₂, smoothed by 0.1 eV, has peaks of 6.6 at 8.0 eV and 5.9 at 9.8 eV."]}, "run_times": {"this_property": ["HSE06 single point with band energies (14 atoms, 36 k-points, bands at 2 k-points): 17 s on 16 vCPUs (Intel Xeon).", "r²SCAN single point with independent-particle optics (14 atoms, 96 k-points, 48-point k-mesh for the optics, 121 bands, k·p interpolation between the k-points): 80 s on 4 vCPUs (Intel Xeon).", "r²SCAN single point with independent-particle optics (14 atoms, 96 k-points, 1 k-point for the optics, 48 empty bands): 22 s on 4 vCPUs (Intel Xeon).", "Together these used 11 vCPU-minutes."]}}